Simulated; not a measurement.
{"formula": "Y4PtAl", "space_group": "F-43m", "property": "orbital make-up of the electronic states", "method": {"name": "r²SCAN, with Löwdin's projections of the states", "program": "our DFT code", "known_error": "In our tests on 61 crystals, our DFT code and VASP agreed within 0.05 eV on a centre and 1 point on a share nine times in ten, but another choice of orbitals often changes a share by 10 to 60% of itself, and typically moves a centre by 0.1 eV, or by 0.3 for an early metal's d and 0.7 for a metal's p."}, "notes": ["Our DFT code projects the states on free atoms' orbitals, made orthogonal by Löwdin's method, and our own script averages over energy, so counts and shares are approximate.", "A shell's centre is the mean energy of the middle 80% of its filled states, over all its element's atoms, and its marks are the means around their 10% and 90% points. Its count includes its share of the bonds, so a formally empty shell has one too.", "Energies are from the Fermi level, and states are counted down to −12 eV, or −17 for Y 4d and Al 3p. A shell may have gaps between its marks, so its centre is a mean and needn't be a level. Weight in a distant band can pull a mark far out, and the centre too.", "Densities of states are of both spins, and are converged to about 5%, except beside narrow peaks and in dips. Those at the Fermi level are averaged over about 0.1 eV, so beside a steep edge they take in its tail.", "The rest of the states lies in shells that aren't named, such as most elements' outer s, or in no orbital, as between the atoms. Most metals' empty p shells aren't projected on, so their neighbours' counts and shares take in part of that weight.", "The d shell of Y is wide enough to take in part of the neighbours' states, so its weight in the filled states and at the Fermi level can be too high.", "These states are calculated without spin–orbit coupling, which would split Pt 5d."], "values": {"filled_shells": {"Y 4d": {"electrons_per_atom": 2.0, "centre_eV": -1.68, "lower_mark_eV": -4.3, "upper_mark_eV": -0.3}, "Pt 5d": {"electrons_per_atom": 8.9, "centre_eV": -3.88, "lower_mark_eV": -4.3, "upper_mark_eV": -3.3}, "Al 3p": {"electrons_per_atom": 2.4, "centre_eV": -2.11, "lower_mark_eV": -5.1, "upper_mark_eV": -0.5}}, "states_at_the_fermi_level_per_eV_per_atom": 0.92, "mean_states_per_eV_per_atom_in_ranges_from_the_fermi_level": {"−1.5 to 0 eV": 0.74, "−0.3 to 0 eV": 0.67, "0 to 0.3 eV": 1.04, "0 to 1.5 eV": 1.02}, "shares_at_the_fermi_level_percent": {"Y 4d": 71, "Al 3p": 8, "Pt 5d": 3, "the rest": 18}, "states_at_the_fermi_level_per_eV_per_atom_of_its_element": {"Y 4d": 0.98, "Pt 5d": 0.15, "Al 3p": 0.42}}, "structure": {"cell": {"a": 13.62}, "sites": [["Y", "16e", 0.1035, 0.1035, 0.1035], ["Y", "24f", 0.3129, 0, 0], ["Y", "24g", 0.557, 0.25, 0.25], ["Pt", "16e", 0.893, 0.893, 0.893], ["Al", "16e", 0.3279, 0.3279, 0.3279]], "relaxed_in": "r²SCAN", "starting_structure": "a calculated one from the Alexandria database"}, "ground_state": {"method": "r²SCAN", "program": "our DFT code", "energy_above_hull_meV_per_atom": 0, "magnetic_order": "none"}, "notes_on_the_results": {"notes": ["Within 1.5 eV of the Fermi level the density of states, per eV and atom and averaged over about 0.1 eV, is highest (1.44) at the upper end of that range. Within 1.5 eV of the Fermi level it is lowest (0.36) at −1.30 eV."]}, "run_times": {"this_property": ["Our DFT code, r²SCAN single point with density of states (24 atoms, 5×5×5 k-mesh, 9×9×9 k-mesh for the density of states): 55 s on 16 vCPUs (AMD EPYC)."]}}